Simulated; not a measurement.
{"material": "amorphous SiO₂/largely crystalline HfO₂ with an oxide layer of 75% Eu and 25% Rb", "family": "dipole layers between amorphous silica and largely crystalline hafnia", "design": {"dopant": "Rb", "codopant": "Eu", "share": 75}, "added_cations_1e14_per_cm2": {"Eu": 5.44, "Rb": 1.81}, "method": "Learned potentials made this structure. NEP89 quenched the two films, and PET-MAD relaxed them, and then, with every mass set to 25 u, melted the middle of the stack at 5000 K, held it at 3200 K for 4.5 ps, cooled it to 1400 K in 9 ps and then to 100 K, and relaxed it. r²SCAN in VASP at 420 eV (PAW, Γ point, dipole correction) then relaxed it for up to 12 steps, towards 0.12 eV/Å. Atoms tagged 0 stayed where the potentials put them, and those tagged 2 moved as one body. A threshold shift is the vacuum step of a blank, which is the same stack with a layer of HfO₂, less this stack's. The learned potential is poor for open 4f shells, so it melted Y in place of Eu, and only the DFT relaxation tells the two apart. There Eu is trivalent, with its 4f electrons held in the core, so their levels are left out of the gap. Our DFT code has no PAW file of Eu, Gd or Yb with 4f in the core, so VASP calculated these cells. The undoped ones are our DFT code's.", "check_against_measurements": "This method missed its check: for six elements, differences between mean shifts were 0.32 V off, where 0.25 was allowed and predicting no change gives 0.44. That supports a large change's direction, and not its size. The other quantities are unchecked. No measured shift was compared for Eu. No measured shift was compared for Rb.", "limits": "There is no silicon channel, gate metal or fixed charge, and the layer was put at the interface by hand. The potentials have no explicit long-range electrostatics. PET-MAD's energies favour large dipoles more than r²SCAN's do, so it probably exaggerates differences between layers. The slab's free faces can set its gap. The melt's height is fixed by an assumed volume for each oxide, which the added thickness mostly repeats.", "note": "This is one small glass. Its step scatters from glass to glass by 0.6 to 1.2 V, depending on the layer, so only the mean of many is a prediction. A state's shares are of its weight inside VASP's PAW spheres, and another division would give other shares.", "zero_of_the_shifts": "The blank only adds HfO₂ to HfO₂, which should shift nothing, yet its vacuum step lies 0.26 ± 0.05 V from that of the stack with no layer, for an unknown cause. So the zero of these shifts is unsure by about that much, and those from the blank were mostly more negative than the measured ones.", "threshold_shift_of_all_cells_V": {"mean": -0.809, "standard_error": 0.083, "cells": 127, "mean_from_the_stack_with_no_layer": -0.547}, "r2SCAN": {"vacuum_step_hafnia_less_silica_eV": 0.097, "slab_gap_eV": 3.363, "highest_filled_state_shares": {"O": 0.82, "Si": 0.0, "Hf": 0.02, "Rb": 0.0, "Eu": 0.16}, "lowest_empty_state_shares": {"O": 0.49, "Si": 0.24, "Hf": 0.03, "Rb": 0.03, "Eu": 0.21}, "threshold_shift_V": -1.927, "largest_force_left_eV_per_angstrom": 0.65, "dopants": {"Eu": {"effective_coordination_number": 5.02, "oxygen_bond_angstrom": 2.304, "share_of_its_oxygens_on_Si": 0.22, "share_of_its_oxygens_on_Hf": 0.74}, "Rb": {"effective_coordination_number": 7.96, "oxygen_bond_angstrom": 3.155, "share_of_its_oxygens_on_Si": 0.59, "share_of_its_oxygens_on_Hf": 0.41}}, "Si_O_Si_bridges": 46, "oxygens_on_one_Si": 4, "O_O_bonds": 0}, "structure_from_the_learned_potentials": {"cell_angstrom": [10.5, 10.5, 29.0], "elements": "O O Si O O Si O O O O Si Si O Si O O Si Si Si O Si O O O Si Si O O O O Si Si O O O O Si O O O O O Si O Si Si O Si O O O O Si O O O O O O O O Si O Si Si Si O O Si O O O O O Hf O O O O O O Hf Hf Hf Hf O Hf Hf O O O O O O O Hf O Hf O O O O O O Hf O Hf Hf O O Hf O Hf O O O O O Hf Hf Hf O O Hf O O O Hf O O O Hf Hf O O Hf O O O O Hf Hf O O O O Rb O O Eu O O Eu Eu Eu O O Rb O O Eu Eu", "tags": "100111001101111001110010100101000110100000010100001100010110011111110101211221212111122111112222212112211222112221221111111122221112212212112222111111111111111111", "positions_angstrom": [[9.675, 9.298, 11.875], [4.109, 6.675, 7.299], [1.584, 4.051, 7.822], [0.476, 0.946, 12.546], [6.272, 4.973, 11.369], [1.409, 3.926, 10.99], [2.352, 7.379, 5.546], [8.678, 5.124, 7.44], [3.782, 1.28, 10.463], [8.687, 3.448, 9.518], [1.629, 8.667, 6.267], [6.457, 3.749, 12.487], [1.815, 9.199, 12.592], [1.911, 8.83, 9.439], [7.057, 9.6, 12.007], [1.655, 8.47, 7.893], [7.398, 9.168, 8.356], [3.291, 8.697, 12.999], [8.43, 10.05, 11.179], [5.272, 2.692, 12.107], [3.836, 0.393, 6.124], [2.869, 3.189, 7.354], [3.261, 7.134, 12.536], [0.127, 3.354, 7.658], [2.621, 6.437, 11.238], [7.943, 5.652, 6.076], [7.91, 9.407, 5.256], [0.985, 9.927, 10.198], [6.96, 10.434, 7.435], [1.798, 7.437, 10.251], [5.672, 6.67, 7.719], [6.789, 10.482, 5.814], [5.194, 10.15, 5.574], [3.426, 9.328, 9.504], [5.872, 7.442, 10.787], [5.534, 3.272, 6.481], [0.66, 10.064, 11.84], [0.074, 8.82, 5.779], [6.182, 8.06, 8.415], [6.534, 6.389, 6.388], [7.602, 4.289, 5.203], [2.514, 9.981, 5.872], [3.943, 3.288, 6.125], [5.681, 10.131, 9.851], [9.007, 8.393, 5.981], [5.756, 9.044, 11.1], [3.984, 0.674, 7.73], [2.973, 6.073, 6.293], [8.116, 2.613, 7.106], [3.692, 1.853, 5.37], [10.473, 3.251, 11.296], [1.636, 4.242, 9.424], [9.042, 3.619, 7.954], [3.614, 4.779, 5.471], [7.008, 1.477, 5.17], [3.867, 5.772, 10.416], [8.846, 6.849, 5.428], [1.435, 5.414, 11.672], [7.947, 3.2, 12.061], [8.65, 8.45, 7.58], [5.913, 5.393, 8.687], [4.208, 0.232, 9.32], [8.728, 1.096, 10.838], [8.978, 2.706, 10.954], [3.766, 2.054, 11.967], [5.484, 5.867, 10.319], [6.542, 4.192, 14.002], [3.284, 1.381, 13.323], [7.038, 2.917, 5.94], [8.136, 9.306, 9.772], [1.665, 5.462, 7.044], [4.579, 9.337, 12.168], [0.548, 5.968, 23.824], [8.641, 7.687, 18.212], [2.316, 4.0, 19.674], [8.189, 7.709, 21.815], [5.468, 0.714, 22.01], [5.751, 8.927, 16.439], [8.233, 2.457, 23.769], [4.213, 9.499, 20.215], [0.543, 2.468, 23.829], [8.233, 0.63, 16.253], [5.441, 9.662, 18.289], [8.922, 7.531, 16.265], [3.408, 7.606, 19.684], [0.541, 9.47, 23.83], [6.941, 4.208, 23.396], [7.505, 7.611, 19.831], [6.938, 2.82, 19.588], [1.695, 9.274, 19.438], [9.737, 5.78, 15.778], [7.006, 5.508, 19.707], [8.189, 4.206, 21.811], [8.233, 9.454, 23.775], [5.468, 4.213, 22.006], [1.691, 7.719, 23.401], [0.218, 0.716, 22.013], [2.747, 0.518, 19.624], [2.938, 7.725, 21.814], [3.403, 4.45, 18.173], [0.443, 7.829, 17.157], [8.188, 0.705, 21.817], [5.468, 7.717, 22.008], [4.036, 2.679, 20.134], [0.042, 2.542, 17.595], [0.216, 7.718, 22.014], [4.353, 2.464, 22.296], [6.939, 7.709, 23.399], [9.372, 0.836, 18.06], [9.475, 9.22, 20.219], [1.689, 0.718, 23.404], [8.238, 5.953, 23.77], [9.604, 2.463, 22.298], [3.874, 0.447, 18.041], [5.792, 2.462, 23.824], [2.984, 9.47, 23.774], [8.772, 3.681, 17.676], [9.421, 2.45, 20.206], [5.454, 4.205, 19.213], [0.139, 7.897, 19.229], [8.681, 4.271, 19.606], [0.481, 4.292, 18.701], [6.829, 0.687, 17.801], [7.974, 0.958, 19.556], [2.939, 4.216, 21.81], [2.989, 5.968, 23.765], [2.986, 2.472, 23.772], [9.606, 5.962, 22.297], [9.478, 6.188, 20.169], [5.705, 7.592, 18.871], [5.927, 4.585, 17.3], [9.602, 9.465, 22.301], [6.938, 0.708, 23.401], [1.595, 2.077, 19.064], [5.795, 5.962, 23.82], [4.356, 5.965, 22.292], [3.668, 8.263, 17.846], [0.218, 4.213, 22.012], [8.467, 9.316, 15.389], [6.932, 9.641, 19.788], [1.694, 4.216, 23.399], [4.352, 9.466, 22.299], [5.791, 9.462, 23.827], [2.939, 0.722, 21.817], [7.177, 6.628, 15.858], [9.494, 2.035, 15.64], [4.346, 2.415, 16.066], [2.952, 6.593, 15.986], [6.679, 0.956, 15.04], [5.062, 6.706, 16.786], [1.276, 3.31, 16.179], [4.245, 5.784, 20.217], [6.075, 9.594, 14.48], [2.307, 8.867, 16.315], [7.776, 4.504, 15.84], [1.721, 6.53, 19.364], [2.656, 3.207, 11.646], [9.43, 6.602, 10.139], [3.745, 8.97, 14.493], [1.398, 0.251, 15.905], [1.349, 5.491, 16.824], [1.15, 1.696, 14.509]]}, "structure_after_r2SCAN": {"cell_angstrom": [10.5, 10.5, 29.0], "elements": "O O Si O O Si O O O O Si Si O Si O O Si Si Si O Si O O O Si Si O O O O Si Si O O O O Si O O O O O Si O Si Si O Si O O O O Si O O O O O O O O Si O Si Si Si O O Si O O O O O Hf O O O O O O Hf Hf Hf Hf O Hf Hf O O O O O O O Hf O Hf O O O O O O Hf O Hf Hf O O Hf O Hf O O O O O Hf Hf Hf O O Hf O O O Hf O O O Hf Hf O O Hf O O O O Hf Hf O O O O Rb O O Eu O O Eu Eu Eu O O Rb O O Eu Eu", "tags": "100111001101111001110010100101000110100000010100001100010110011111110101211221212111122111112222212112211222112221221111111122221112212212112222111111111111111111", "positions_angstrom": [[9.718, 9.31, 11.875], [4.109, 6.675, 7.299], [1.584, 4.051, 7.822], [0.579, 1.006, 12.323], [6.372, 4.985, 11.348], [1.456, 3.903, 10.981], [2.352, 7.379, 5.546], [8.678, 5.124, 7.44], [3.772, 1.233, 10.382], [8.689, 3.375, 9.503], [1.629, 8.667, 6.267], [6.465, 3.713, 12.422], [1.814, 9.212, 12.638], [1.945, 8.749, 9.429], [7.099, 9.534, 11.942], [1.655, 8.47, 7.893], [7.398, 9.168, 8.356], [3.324, 8.725, 12.991], [8.47, 10.042, 11.153], [5.333, 2.679, 11.866], [3.836, 0.393, 6.124], [2.869, 3.189, 7.354], [3.296, 7.159, 12.539], [0.127, 3.354, 7.658], [2.684, 6.411, 11.258], [7.943, 5.652, 6.076], [7.91, 9.407, 5.256], [1.044, 9.869, 10.162], [6.96, 10.434, 7.435], [1.861, 7.374, 10.25], [5.672, 6.67, 7.719], [6.789, 10.482, 5.814], [5.194, 10.15, 5.574], [3.47, 9.251, 9.459], [5.911, 7.419, 10.77], [5.534, 3.272, 6.481], [0.714, 10.055, 11.773], [0.074, 8.82, 5.779], [6.182, 8.06, 8.415], [6.534, 6.389, 6.388], [7.602, 4.289, 5.203], [2.514, 9.981, 5.872], [3.943, 3.288, 6.125], [5.707, 10.116, 9.806], [9.007, 8.393, 5.981], [5.777, 9.019, 11.044], [3.984, 0.674, 7.73], [2.973, 6.073, 6.293], [8.116, 2.613, 7.106], [3.692, 1.853, 5.37], [10.481, 3.312, 11.275], [1.695, 4.223, 9.421], [9.042, 3.619, 7.954], [3.614, 4.779, 5.471], [7.008, 1.477, 5.17], [3.922, 5.722, 10.456], [8.846, 6.849, 5.428], [1.536, 5.359, 11.726], [8.014, 3.251, 12.082], [8.65, 8.45, 7.58], [5.913, 5.393, 8.687], [4.219, 0.168, 9.281], [8.726, 1.1, 10.876], [9.005, 2.698, 10.956], [3.839, 2.006, 11.859], [5.53, 5.848, 10.313], [6.417, 4.092, 13.946], [3.468, 1.277, 13.21], [7.038, 2.917, 5.94], [8.169, 9.356, 9.737], [1.665, 5.462, 7.044], [4.592, 9.312, 12.089], [0.991, 5.721, 23.472], [8.926, 7.432, 17.93], [2.822, 3.828, 19.332], [8.631, 7.462, 21.464], [5.911, 0.467, 21.659], [6.188, 8.601, 16.218], [8.676, 2.21, 23.418], [4.597, 9.254, 19.87], [0.986, 2.221, 23.478], [8.549, 0.466, 15.968], [5.831, 9.359, 18.017], [9.131, 7.356, 15.974], [3.848, 7.317, 19.362], [0.984, 9.224, 23.479], [7.384, 3.962, 23.045], [7.82, 7.295, 19.548], [7.419, 2.541, 19.281], [2.059, 9.138, 18.942], [10.044, 5.7, 15.35], [7.452, 5.221, 19.423], [8.631, 3.96, 21.46], [8.676, 9.207, 23.424], [5.91, 3.967, 21.655], [2.133, 7.472, 23.05], [0.661, 0.469, 21.662], [3.166, 0.266, 19.308], [3.381, 7.478, 21.463], [3.816, 4.314, 17.775], [0.695, 7.706, 16.89], [8.631, 0.459, 21.466], [5.91, 7.47, 21.657], [4.522, 2.471, 19.77], [0.555, 2.232, 17.392], [0.659, 7.472, 21.663], [4.795, 2.217, 21.945], [7.382, 7.462, 23.048], [9.703, 0.652, 17.701], [9.925, 9.084, 19.88], [2.131, 0.472, 23.053], [8.68, 5.706, 23.419], [10.047, 2.216, 21.947], [4.204, 0.106, 17.655], [6.234, 2.215, 23.472], [3.427, 9.223, 23.423], [9.265, 3.476, 17.391], [9.89, 2.169, 19.852], [5.961, 3.911, 18.945], [0.466, 7.682, 18.931], [9.184, 4.006, 19.296], [0.947, 4.02, 18.514], [7.185, 0.401, 17.549], [8.391, 0.661, 19.253], [3.382, 3.97, 21.459], [3.432, 5.722, 23.414], [3.429, 2.225, 23.421], [10.049, 5.716, 21.946], [9.915, 5.957, 19.827], [6.028, 7.291, 18.644], [6.413, 4.256, 17.041], [10.045, 9.219, 21.95], [7.38, 0.462, 23.05], [2.119, 1.877, 18.766], [6.238, 5.715, 23.469], [4.799, 5.718, 21.941], [4.077, 7.976, 17.54], [0.661, 3.966, 21.661], [8.822, 9.168, 15.102], [7.335, 9.335, 19.489], [2.136, 3.969, 23.048], [4.794, 9.219, 21.948], [6.234, 9.215, 23.476], [3.382, 0.476, 21.466], [7.511, 6.398, 15.474], [9.624, 1.925, 15.204], [4.631, 2.294, 15.838], [3.258, 6.425, 15.611], [6.932, 0.82, 14.838], [5.34, 6.334, 16.415], [1.49, 3.242, 15.887], [4.613, 5.478, 19.882], [6.234, 9.456, 14.298], [2.528, 8.976, 16.396], [8.192, 4.166, 15.534], [2.11, 6.388, 18.977], [2.66, 3.112, 11.64], [9.173, 6.247, 12.252], [3.83, 9.059, 14.453], [1.495, 0.472, 16.073], [1.629, 5.404, 16.555], [1.338, 1.683, 14.341]]}, "run_times": ["melt and quench of 2 cells with the learned potential PET-MAD, 64 runs (162 atoms): 2,958 to 5,435 s each on 4 vCPUs (AMD EPYC, Intel Xeon).", "r²SCAN relaxation in VASP, 127 runs (162 atoms): 1,085 to 6,194 s each on 16 vCPUs (AMD EPYC, Intel Xeon).", "HSE06 single point in VASP, 4 runs (162 atoms): 1,265 to 1,934 s each on 16 vCPUs (AMD EPYC, Intel Xeon)."]}